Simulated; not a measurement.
{"series": "Binding of F⁻, to give Y(III) with n × fluoride, at a net charge of +3 − n", "what_changes": "the number of ligands, n", "about": "These values are gathered from the members' own records, and the series may have further members that aren't given here. A pair of members is compared in the methods that have both. The methods disagree on it if two put it in opposite orders, each by more than any stated margin, and it's otherwise too close to tell if one is within that margin. Signs are counted likewise. A percentage is null where the mean size is within the margin. Agreement between methods doesn't show that they're right.", "quantities": [{"quantity": "log₁₀ K of binding, with 12 outer waters", "methods_and_checks": ["Single points in def2-TZVPD and SMD water, with any CCSD(T) in a local approximation (DLPNO) and near its basis limit, on B3LYP-D4's structures and vibrations of the lowest forms that a learned potential proposed, at 25 °C. Any CCSD(T) has ωB97M-V's outer waters. All methods share their arrangements, which scatter by about 6 kJ/mol a solute, so small differences between members may be chance. Against 553 binding constants that were measured, or follow from measured constants, ωB97M-V's values with 12 outer waters were 2.5 powers of ten off on average (50% of their mean size), with a mean error of +1.8. The other methods' average misses were: PBE0-D3(BJ) 3.3, r²SCAN-D4 2.9, CCSD(T) 2.5 (on 131). Between like-charged cases that differ only in the ion or the ligand, the 2741 changes were off by 67% of their measured mean size, and 92% of the 1754 of a power of ten or more had the right sign. Within one oxidation state, the 2708 changes were off by 67% of their measured mean size, and 92% of the 1736 of a power of ten or more had the right sign. The check of ωB97M-V, whose marks were 2 powers of ten, 50% and 85%, was missed."], "members": [{"member": "n = 1", "note": "[Y(H₂O)₈]³⁺ + F⁻ ⇌ [YF(H₂O)₇]²⁺ + H₂O.", "ωB97M-V": 4.5, "PBE0-D3(BJ)": 4.3, "r²SCAN-D4": 4.6, "CCSD(T)": 6.5}, {"member": "n = 2", "note": "[YF(H₂O)₇]²⁺ + F⁻ ⇌ [YF₂(H₂O)₆]⁺ + H₂O.", "ωB97M-V": 2.9, "PBE0-D3(BJ)": 2.5, "r²SCAN-D4": 2.7, "CCSD(T)": 4.6}, {"member": "n = 3", "note": "[YF₂(H₂O)₆]⁺ + F⁻ ⇌ [YF₃(H₂O)₄] + 2 H₂O.", "ωB97M-V": 1.3, "PBE0-D3(BJ)": 3.9, "r²SCAN-D4": 2.1, "CCSD(T)": 3.3}, {"member": "n = 4", "note": "[YF₃(H₂O)₄] + F⁻ ⇌ [YF₄(H₂O)₃]⁻ + H₂O.", "ωB97M-V": 2.3, "PBE0-D3(BJ)": 1.4, "r²SCAN-D4": 2.2, "CCSD(T)": 3.1}, {"member": "n = 5", "note": "[YF₄(H₂O)₃]⁻ + F⁻ ⇌ [YF₅(H₂O)]²⁻ + 2 H₂O.", "ωB97M-V": -2.4, "PBE0-D3(BJ)": -1.1, "r²SCAN-D4": -3.2, "CCSD(T)": -0.7}, {"member": "n = 6", "note": "[YF₅(H₂O)]²⁻ + F⁻ ⇌ [YF₆]³⁻ + H₂O.", "ωB97M-V": 1.0, "PBE0-D3(BJ)": 0.6, "r²SCAN-D4": 0.7}], "agreement": {"margin": 0.5, "all methods": {"on_each_member's_sign": {"agree": 6, "disagree": 0}, "on_each_pair's_order": {"agree": 10, "disagree": 2, "too_close_to_tell": 3}}, "PBE0-D3(BJ) against ωB97M-V": {"on_each_member's_sign": {"agree": 6, "disagree": 0}, "on_each_pair's_order": {"agree": 11, "disagree": 2, "too_close_to_tell": 2}, "mean_difference": 0.333, "mean_absolute_difference_as_percent_of_the_mean_size": 40.3, "mean_absolute_difference_in_changes_between_members_as_percent_of_their_mean_size": 55.3}, "r²SCAN-D4 against ωB97M-V": {"on_each_member's_sign": {"agree": 6, "disagree": 0}, "on_each_pair's_order": {"agree": 12, "disagree": 0, "too_close_to_tell": 3}, "mean_difference": -0.0833, "mean_absolute_difference_as_percent_of_the_mean_size": 16.0, "mean_absolute_difference_in_changes_between_members_as_percent_of_their_mean_size": 22.6}, "CCSD(T) against ωB97M-V": {"on_each_member's_sign": {"agree": 5, "disagree": 0}, "on_each_pair's_order": {"agree": 9, "disagree": 0, "too_close_to_tell": 1}, "mean_difference": 1.64, "mean_absolute_difference_as_percent_of_the_mean_size": 61.2, "mean_absolute_difference_in_changes_between_members_as_percent_of_their_mean_size": 17.5}}}, {"quantity": "log₁₀ K of binding, with no outer waters", "methods_and_checks": ["Single points in def2-TZVPD and SMD water, with any CCSD(T) in a local approximation (DLPNO) and near its basis limit, on B3LYP-D4's structures and vibrations of the lowest forms that a learned potential proposed, at 25 °C. Each species' form was chosen by ωB97M-V, allowing for outer waters, and so needn't be its lowest without them, or in another method. Against 553 binding constants that were measured, or follow from measured constants, ωB97M-V's values with no outer waters were 9.3 powers of ten off on average (185% of their mean size), with a mean error of +9.3. The other methods' average misses were: PBE0-D3(BJ) 10.0, r²SCAN-D4 10.1, LC-ωPBE-D3(BJ) 10.4, CCSD(T) 9.1 (on 188). Between like-charged cases that differ only in the ion or the ligand, the 2741 changes were off by 121% of their measured mean size, and 93% of the 1754 of a power of ten or more had the right sign. Within one oxidation state, the 2708 changes were off by 120% of their measured mean size, and 93% of the 1736 of a power of ten or more had the right sign. The check of ωB97M-V, whose marks were 2 powers of ten, 50% and 85%, was missed."], "members": [{"member": "n = 1", "note": "[Y(H₂O)₈]³⁺ + F⁻ ⇌ [YF(H₂O)₇]²⁺ + H₂O.", "ωB97M-V": 18.3, "PBE0-D3(BJ)": 18.4, "r²SCAN-D4": 19.7, "LC-ωPBE-D3(BJ)": 17.4, "CCSD(T)": 20.3}, {"member": "n = 2", "note": "[YF(H₂O)₇]²⁺ + F⁻ ⇌ [YF₂(H₂O)₆]⁺ + H₂O.", "ωB97M-V": 15.5, "PBE0-D3(BJ)": 15.5, "r²SCAN-D4": 16.8, "LC-ωPBE-D3(BJ)": 14.7, "CCSD(T)": 17.2}, {"member": "n = 3", "note": "[YF₂(H₂O)₆]⁺ + F⁻ ⇌ [YF₃(H₂O)₄] + 2 H₂O.", "ωB97M-V": 14.8, "PBE0-D3(BJ)": 15.8, "r²SCAN-D4": 15.7, "LC-ωPBE-D3(BJ)": 15.2, "CCSD(T)": 16.8}, {"member": "n = 4", "note": "[YF₃(H₂O)₄] + F⁻ ⇌ [YF₄(H₂O)₃]⁻ + H₂O.", "ωB97M-V": 11.1, "PBE0-D3(BJ)": 11.3, "r²SCAN-D4": 12.3, "LC-ωPBE-D3(BJ)": 10.4, "CCSD(T)": 11.8}, {"member": "n = 5", "note": "[YF₄(H₂O)₃]⁻ + F⁻ ⇌ [YF₅(H₂O)]²⁻ + 2 H₂O.", "ωB97M-V": 12.8, "PBE0-D3(BJ)": 13.1, "r²SCAN-D4": 12.6, "LC-ωPBE-D3(BJ)": 13.4, "CCSD(T)": 14.5}, {"member": "n = 6", "note": "[YF₅(H₂O)]²⁻ + F⁻ ⇌ [YF₆]³⁻ + H₂O.", "ωB97M-V": 7.8, "PBE0-D3(BJ)": 7.4, "r²SCAN-D4": 8.3, "LC-ωPBE-D3(BJ)": 7.2}], "agreement": {"margin": 0.5, "all methods": {"on_each_member's_sign": {"agree": 6, "disagree": 0}, "on_each_pair's_order": {"agree": 13, "disagree": 0, "too_close_to_tell": 2}}, "PBE0-D3(BJ) against ωB97M-V": {"on_each_member's_sign": {"agree": 6, "disagree": 0}, "on_each_pair's_order": {"agree": 14, "disagree": 0, "too_close_to_tell": 1}, "mean_difference": 0.2, "mean_absolute_difference_as_percent_of_the_mean_size": 2.5, "mean_absolute_difference_in_changes_between_members_as_percent_of_their_mean_size": 11.8}, "r²SCAN-D4 against ωB97M-V": {"on_each_member's_sign": {"agree": 6, "disagree": 0}, "on_each_pair's_order": {"agree": 14, "disagree": 0, "too_close_to_tell": 1}, "mean_difference": 0.85, "mean_absolute_difference_as_percent_of_the_mean_size": 6.8, "mean_absolute_difference_in_changes_between_members_as_percent_of_their_mean_size": 15.8}, "LC-ωPBE-D3(BJ) against ωB97M-V": {"on_each_member's_sign": {"agree": 6, "disagree": 0}, "on_each_pair's_order": {"agree": 14, "disagree": 0, "too_close_to_tell": 1}, "mean_difference": -0.333, "mean_absolute_difference_as_percent_of_the_mean_size": 5.0, "mean_absolute_difference_in_changes_between_members_as_percent_of_their_mean_size": 16.5}, "CCSD(T) against ωB97M-V": {"on_each_member's_sign": {"agree": 5, "disagree": 0}, "on_each_pair's_order": {"agree": 9, "disagree": 0, "too_close_to_tell": 1}, "mean_difference": 1.62, "mean_absolute_difference_as_percent_of_the_mean_size": 11.2, "mean_absolute_difference_in_changes_between_members_as_percent_of_their_mean_size": 17.0}}}, {"quantity": "the product's shortest bond from the centre to that ligand, in Å", "methods_and_checks": ["B3LYP-D4 in C-PCM water, with no outer waters. Each species' form was chosen by ωB97M-V, allowing for outer waters, and so needn't be its lowest without them, or in another method."], "members": [{"member": "n = 1", "note": "In [YF(H₂O)₇]²⁺.", "B3LYP-D4": 2.106}, {"member": "n = 2", "note": "In [YF₂(H₂O)₆]⁺.", "B3LYP-D4": 2.124}, {"member": "n = 3", "note": "In [YF₃(H₂O)₄].", "B3LYP-D4": 2.129}, {"member": "n = 4", "note": "In [YF₄(H₂O)₃]⁻.", "B3LYP-D4": 2.139}, {"member": "n = 5", "note": "In [YF₅(H₂O)]²⁻.", "B3LYP-D4": 2.149}, {"member": "n = 6", "note": "In [YF₆]³⁻.", "B3LYP-D4": 2.204}]}]}